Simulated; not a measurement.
{"series": "Ions by the loss of F from NbFClₙ, in the gas", "what_changes": "the number of Cl ligands, n", "about": "These values are gathered from the members' own records, and the series may have further members that aren't given here. A pair of members is compared in the methods that have both. The methods disagree on it if two put it in opposite orders, each by more than any stated margin, and it's otherwise too close to tell if one is within that margin. Signs are counted likewise. A percentage is null where the mean size is within the margin. Agreement between methods doesn't show that they're right.", "quantities": [{"quantity": "the threshold at 0 K of dissociative attachment, with the electron on what is lost, in eV", "methods_and_checks": ["A threshold is the least energy that an electron has to bring for the parts at rest, with no barrier or resonance calculated, and a negative one means that the step gives out energy. Single points in PySCF, in a triple-zeta basis with diffuse functions (quadruple zeta for CCSD(T)), on ωB97X-D3(BJ) structures, with a shared spin–orbit shift and, unless the value is vertical, zero-point energy. A member may never have been made. Each ion has the lowest form that any start reached. Other isomers weren't searched for, and may lie lower. Thresholds of attachment aren't checked against measurements."], "members": [{"member": "e⁻ + NbF → Nb + F⁻", "ωB97M-V": 2.54, "PBE0-D3(BJ)": 2.47, "r²SCAN-D4": 2.55, "B2GP-PLYP-D3(BJ)": 2.54, "CCSD(T)": 2.56}, {"member": "e⁻ + NbFCl → NbCl + F⁻", "ωB97M-V": 3.1, "PBE0-D3(BJ)": 3.06, "r²SCAN-D4": 3.13, "B2GP-PLYP-D3(BJ)": 3.17, "CCSD(T)": 3.23}, {"member": "e⁻ + NbFCl2 → NbCl2 + F⁻", "ωB97M-V": 2.53, "PBE0-D3(BJ)": 2.51, "r²SCAN-D4": 2.6, "B2GP-PLYP-D3(BJ)": 2.46, "CCSD(T)": 2.46}, {"member": "e⁻ + NbFCl3 → NbCl3 + F⁻", "ωB97M-V": 2.21, "PBE0-D3(BJ)": 2.26, "r²SCAN-D4": 2.41, "B2GP-PLYP-D3(BJ)": 2.24, "CCSD(T)": 2.23}, {"member": "e⁻ + NbFCl4 → NbCl4 + F⁻", "ωB97M-V": 1.08, "PBE0-D3(BJ)": 1.19, "r²SCAN-D4": 1.47, "B2GP-PLYP-D3(BJ)": 1.22, "CCSD(T)": 1.21}], "agreement": {"margin": 0.05, "all methods": {"on_each_member's_sign": {"agree": 5, "disagree": 0}, "on_each_pair's_order": {"agree": 9, "disagree": 0, "too_close_to_tell": 1}}, "PBE0-D3(BJ) against ωB97M-V": {"on_each_member's_sign": {"agree": 5, "disagree": 0}, "on_each_pair's_order": {"agree": 9, "disagree": 0, "too_close_to_tell": 1}, "mean_difference": 0.006, "mean_absolute_difference_as_percent_of_the_mean_size": 2.5, "mean_absolute_difference_in_changes_between_members_as_percent_of_their_mean_size": 10.3}, "r²SCAN-D4 against ωB97M-V": {"on_each_member's_sign": {"agree": 5, "disagree": 0}, "on_each_pair's_order": {"agree": 9, "disagree": 0, "too_close_to_tell": 1}, "mean_difference": 0.14, "mean_absolute_difference_as_percent_of_the_mean_size": 6.1, "mean_absolute_difference_in_changes_between_members_as_percent_of_their_mean_size": 21.3}, "B2GP-PLYP-D3(BJ) against ωB97M-V": {"on_each_member's_sign": {"agree": 5, "disagree": 0}, "on_each_pair's_order": {"agree": 9, "disagree": 0, "too_close_to_tell": 1}, "mean_difference": 0.034, "mean_absolute_difference_as_percent_of_the_mean_size": 2.7, "mean_absolute_difference_in_changes_between_members_as_percent_of_their_mean_size": 11.2}, "CCSD(T) against ωB97M-V": {"on_each_member's_sign": {"agree": 5, "disagree": 0}, "on_each_pair's_order": {"agree": 9, "disagree": 0, "too_close_to_tell": 1}, "mean_difference": 0.046, "mean_absolute_difference_as_percent_of_the_mean_size": 3.2, "mean_absolute_difference_in_changes_between_members_as_percent_of_their_mean_size": 11.7}}}, {"quantity": "the threshold at 0 K of dissociative ionisation, in eV", "methods_and_checks": ["A threshold is the least energy that an electron has to bring for the parts at rest, with no barrier or resonance calculated, and a negative one means that the step gives out energy. Single points in PySCF, in a triple-zeta basis with diffuse functions (quadruple zeta for CCSD(T)), on ωB97X-D3(BJ) structures, with a shared spin–orbit shift and, unless the value is vertical, zero-point energy. A member may never have been made. Each ion has the lowest form that any start reached. Other isomers weren't searched for, and may lie lower. The check that follows covers only the members that are marked as within it. On 16 measured thresholds of dissociative ionisation (of halomethanes, three hydrides and three carbonyls), ωB97M-V is off by a mean of 0.25 eV (2.1%), which passes the limit of 3% that was set beforehand, as do its trends."], "members": [{"member": "e⁻ + NbF → Nb⁺ + F + 2 e⁻", "note": "One determinant may give only part of the spin–orbit lowering of the free Nb⁺, so thresholds that produce it may be too high.", "ωB97M-V": 12.46, "PBE0-D3(BJ)": 12.57, "r²SCAN-D4": 12.91, "B2GP-PLYP-D3(BJ)": 12.55, "CCSD(T)": 12.66}, {"member": "e⁻ + NbFCl → NbCl⁺ + F + 2 e⁻", "ωB97M-V": 13.6, "PBE0-D3(BJ)": 13.54, "r²SCAN-D4": 13.72, "B2GP-PLYP-D3(BJ)": 13.63, "CCSD(T)": 13.71}, {"member": "e⁻ + NbFCl2 → NbCl2⁺ + F + 2 e⁻", "ωB97M-V": 13.9, "PBE0-D3(BJ)": 13.77, "r²SCAN-D4": 13.89, "B2GP-PLYP-D3(BJ)": 13.84, "CCSD(T)": 13.94}, {"member": "e⁻ + NbFCl3 → NbCl3⁺ + F + 2 e⁻", "ωB97M-V": 13.65, "PBE0-D3(BJ)": 13.49, "r²SCAN-D4": 13.56, "B2GP-PLYP-D3(BJ)": 13.5, "CCSD(T)": 13.56}, {"member": "e⁻ + NbFCl4 → NbCl4⁺ + F + 2 e⁻", "ωB97M-V": 12.34, "PBE0-D3(BJ)": 12.18, "r²SCAN-D4": 12.35, "B2GP-PLYP-D3(BJ)": 12.2, "CCSD(T)": 12.29}], "agreement": {"margin": 0.05, "all methods": {"on_each_member's_sign": {"agree": 5, "disagree": 0}, "on_each_pair's_order": {"agree": 9, "disagree": 0, "too_close_to_tell": 1}}, "PBE0-D3(BJ) against ωB97M-V": {"on_each_member's_sign": {"agree": 5, "disagree": 0}, "on_each_pair's_order": {"agree": 9, "disagree": 0, "too_close_to_tell": 1}, "mean_difference": -0.08, "mean_absolute_difference_as_percent_of_the_mean_size": 0.9, "mean_absolute_difference_in_changes_between_members_as_percent_of_their_mean_size": 14.8}, "r²SCAN-D4 against ωB97M-V": {"on_each_member's_sign": {"agree": 5, "disagree": 0}, "on_each_pair's_order": {"agree": 9, "disagree": 0, "too_close_to_tell": 1}, "mean_difference": 0.096, "mean_absolute_difference_as_percent_of_the_mean_size": 1.0, "mean_absolute_difference_in_changes_between_members_as_percent_of_their_mean_size": 28.1}, "B2GP-PLYP-D3(BJ) against ωB97M-V": {"on_each_member's_sign": {"agree": 5, "disagree": 0}, "on_each_pair's_order": {"agree": 9, "disagree": 0, "too_close_to_tell": 1}, "mean_difference": -0.046, "mean_absolute_difference_as_percent_of_the_mean_size": 0.7, "mean_absolute_difference_in_changes_between_members_as_percent_of_their_mean_size": 15.1}, "CCSD(T) against ωB97M-V": {"on_each_member's_sign": {"agree": 5, "disagree": 0}, "on_each_pair's_order": {"agree": 9, "disagree": 0, "too_close_to_tell": 1}, "mean_difference": 0.042, "mean_absolute_difference_as_percent_of_the_mean_size": 0.7, "mean_absolute_difference_in_changes_between_members_as_percent_of_their_mean_size": 17.2}}}, {"quantity": "the threshold at 0 K of dissociative attachment, with the electron on what remains, in eV", "methods_and_checks": ["A threshold is the least energy that an electron has to bring for the parts at rest, with no barrier or resonance calculated, and a negative one means that the step gives out energy. Single points in PySCF, in a triple-zeta basis with diffuse functions (quadruple zeta for CCSD(T)), on ωB97X-D3(BJ) structures, with a shared spin–orbit shift and, unless the value is vertical, zero-point energy. A member may never have been made. Each ion has the lowest form that any start reached. Other isomers weren't searched for, and may lie lower. Thresholds of attachment aren't checked against measurements."], "members": [{"member": "e⁻ + NbF → Nb⁻ + F", "note": "One determinant may give only part of the spin–orbit lowering of the free Nb⁻, so thresholds that produce it may be too high.", "ωB97M-V": 5.18, "PBE0-D3(BJ)": 5.2, "r²SCAN-D4": 5.37, "B2GP-PLYP-D3(BJ)": 5.21, "CCSD(T)": 5.05}, {"member": "e⁻ + NbFCl → NbCl⁻ + F", "note": "The quartet of NbCl⁻ lies too close to its sextet to be sure of its spin.", "ωB97M-V": 5.42, "PBE0-D3(BJ)": 5.18, "r²SCAN-D4": 5.25, "B2GP-PLYP-D3(BJ)": 5.56, "CCSD(T)": 5.5}, {"member": "e⁻ + NbFCl2 → NbCl2⁻ + F", "note": "The methods disagree on the spin of NbCl2⁻: the quintet is lower in PBE0-D3(BJ) and r²SCAN-D4, by up to 0.48 eV. The relaxed NbCl2⁻ is taken as the triplet in every method. The methods disagree on the spin of NbCl2⁻: the singlet is lower in r²SCAN-D4, by up to 0.03 eV. The relaxed NbCl2⁻ is taken as the triplet in every method.", "ωB97M-V": 4.4, "PBE0-D3(BJ)": 4.64, "r²SCAN-D4": 4.95, "B2GP-PLYP-D3(BJ)": 4.51, "CCSD(T)": 4.43}, {"member": "e⁻ + NbFCl3 → NbCl3⁻ + F", "ωB97M-V": 3.38, "PBE0-D3(BJ)": 3.37, "r²SCAN-D4": 3.68, "B2GP-PLYP-D3(BJ)": 3.54, "CCSD(T)": 3.46}, {"member": "e⁻ + NbFCl4 → NbCl4⁻ + F", "note": "CCSD(T) is unsure, since its triples move it by 0.72 eV for this value.", "ωB97M-V": 1.72, "PBE0-D3(BJ)": 1.86, "r²SCAN-D4": 2.34, "B2GP-PLYP-D3(BJ)": 2.08, "CCSD(T)": 1.97}], "agreement": {"margin": 0.05, "all methods": {"on_each_member's_sign": {"agree": 5, "disagree": 0}, "on_each_pair's_order": {"agree": 9, "disagree": 1}}, "PBE0-D3(BJ) against ωB97M-V": {"on_each_member's_sign": {"agree": 5, "disagree": 0}, "on_each_pair's_order": {"agree": 9, "disagree": 0, "too_close_to_tell": 1}, "mean_difference": 0.03, "mean_absolute_difference_as_percent_of_the_mean_size": 3.2, "mean_absolute_difference_in_changes_between_members_as_percent_of_their_mean_size": 12.1}, "r²SCAN-D4 against ωB97M-V": {"on_each_member's_sign": {"agree": 5, "disagree": 0}, "on_each_pair's_order": {"agree": 9, "disagree": 1}, "mean_difference": 0.298, "mean_absolute_difference_as_percent_of_the_mean_size": 9.1, "mean_absolute_difference_in_changes_between_members_as_percent_of_their_mean_size": 21.1}, "B2GP-PLYP-D3(BJ) against ωB97M-V": {"on_each_member's_sign": {"agree": 5, "disagree": 0}, "on_each_pair's_order": {"agree": 10, "disagree": 0}, "mean_difference": 0.16, "mean_absolute_difference_as_percent_of_the_mean_size": 4.0, "mean_absolute_difference_in_changes_between_members_as_percent_of_their_mean_size": 7.7}, "CCSD(T) against ωB97M-V": {"on_each_member's_sign": {"agree": 5, "disagree": 0}, "on_each_pair's_order": {"agree": 10, "disagree": 0}, "mean_difference": 0.062, "mean_absolute_difference_as_percent_of_the_mean_size": 2.8, "mean_absolute_difference_in_changes_between_members_as_percent_of_their_mean_size": 8.8}}}]}